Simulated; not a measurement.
{"formula": "Ba6Rh2AsI3", "space_group": "C2/m", "property": "spin–orbit splittings at the band edges", "method": {"name": "r²SCAN with spin–orbit coupling", "program": "dft", "known_error": "In our tests on 11 semiconductors with no atom heavier than tellurium, r²SCAN's split-off energies were typically 5% under the measured ones (in Carrier and Wei, arXiv:cond-mat/0403409), while its gaps are usually too narrow, and its spin splittings have had only one test against measurement (Sakano et al., arXiv:1205.3005)."}, "notes": ["The bands, and so the gap, were made self-consistent with spin–orbit coupling, with no atom moved.", "The crystal has an inversion, which with time reversal keeps every level twofold, so no band's spins are split.", "Coordinates of k are in the reciprocal axes of the conventional cell.", "The remaining notes are on the crystal's structure and ground state.", "In our tests on compounds of Rh, Ir, Pd, Pt or Au with oxygen or a halogen, the gap in r²SCAN+rVV10 was typically 30 to 50% narrower than HSE06's, which may itself be too wide."], "structure": {"cell": {"a": 8.019, "b": 13.888, "c": 8.698, "beta": 107.92}, "sites": [["Ba", "4i", 0.2796, 0, 0.804], ["Ba", "8j", 0.2381, 0.1725, 0.1973], ["Rh", "4g", 0, 0.333, 0], ["As", "2a", 0, 0, 0], ["I", "2d", 0, 0.5, 0.5], ["I", "4h", 0, 0.1636, 0.5]], "relaxed_in": "r²SCAN+rVV10", "starting_structure": "a calculated one from the Alexandria database"}, "values": {"r²SCAN_gap_without_the_coupling_eV": 1.21, "r²SCAN_gap_with_the_coupling_eV": 1.2, "valence_top_at": "near k = (0.08, 0, −0.25)", "conduction_bottom_at": "zone-boundary point k = (0, 0, 0.5)", "valence_spin_splitting_meV": 0, "valence_spin_splitting_coefficient_α_eV_Å": 0, "conduction_spin_splitting_meV": 0, "conduction_spin_splitting_coefficient_α_eV_Å": 0}, "ground_state": {"method": "r²SCAN+rVV10", "program": "dft", "energy_above_hull_meV_per_atom": 0, "magnetic_order": "none"}, "notes_on_the_results": {"notes": ["Without the coupling, neither edge is a threefold level that lies clear of the other bands, so no split-off energy is given."]}, "run_times": {"this_property": ["r²SCAN single point, 2 runs (12 atoms): 27 s (3×3×3 k-mesh) and 62 s (100 k-points) on 4 vCPUs (Intel Xeon).", "r²SCAN single point with band energies, 2 runs (12 atoms, 3×3×3 k-mesh): 15 s (bands at 39 k-points) and 21 s (bands at 75 k-points) on 16 vCPUs (Intel Xeon).", "r²SCAN single point with band energies (12 atoms, 3×3×3 k-mesh, bands at 10 k-points): 23 s on 4 vCPUs (Intel Xeon).", "r²SCAN+SOC single point with band energies (12 atoms, 3×3×3 k-mesh, with a search for the band edges over many further k-points): 26 s on 16 vCPUs (Intel Xeon).", "Together these used 24 vCPU-minutes."]}}